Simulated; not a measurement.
{"material": "amorphous Zr₀.₈Sr₀.₂O₁.₁N₀.₄₇ on GaN", "family": "amorphous insulators on GaN and silicon carbide", "design": {"channel": "GaN", "host": "Zr", "guest": "Sr", "share": 0.2, "nitrogen": 0.3}, "what": "one cell of amorphous Zr₀.₈Sr₀.₂O₁.₁N₀.₄₇", "formula": "Sr8Zr32N18O45", "method": "Quenched from the melt with the learned potential PET-MAD, which also gave the vibrations, and relaxed with its cell in r²SCAN (our DFT code). The gap with vibrations is from one snapshot, so its difference from the gap at rest is noisy. A gap is at Γ. It passes over one filled level for every 20 anions, and up to as many empty ones that are spread over fewer than ten atoms. The optical permittivity is from r²SCAN in VASP.", "check_against_measurements": {"summary": "Barriers for holes were compared with 18 photoemission values from three groups, mostly of simple oxides on GaN. A change of insulator within one group's values was 0.63 eV off, against 1.03 eV for predicting no change, but among the metal oxides alone it was hardly better than predicting no change. Barriers for electrons failed the same check (1.6 eV off, no better than no change), and oxynitrides, the interface's own dipole and the other properties are unchecked.", "properties": {"barrier for holes": {"bar": "missed, with an error in a change of 0.63 eV, where 0.5 was allowed and predicting no change gives 1.03", "least_change_taken_as_resolved": "0.65 eV"}}, "failed": {"barrier for electrons": "an error in a change of 1.63 eV, against a bar of 0.50 and 1.60 for predicting no change"}}, "known_limit": "Against 12 measured cases on GaN and SiC, ten of this method's conduction edges were within about 0.8 eV, as often high as low. MgO's was about 3 eV too low, and that of an oxide of Al and Ti 1.5 eV too high. So a change in the barrier for electrons between insulators was no better than predicting none.", "caveats": ["By our own rule, a cell is partly crystallised if its cations' strongest Bragg peak is over half a perfect crystal's. Glassy ones have 0.15 to 0.4 of it, and some lie between.", "The hybrid's gaps of these glasses can miss those of real films by about 2 eV either way. Silica's is 9.9 eV against a measured 8.9 (Afanas'ev and Stesmans, 2000), and MgO's barriers on GaN are 2.3 eV for holes and 0.1 for electrons, against a measured 1.2 and 2.8 (Supardan and colleagues, 2019)."], "quench_ps": 13.8, "partly_crystallised": false, "density_g_cm3": 5.052, "optical_permittivity_zz": 4.962, "gap_ev": {"r2scan": 3.165, "hse06": 3.965, "dielectric_dependent_pbe0": 4.33, "dielectric_dependent_pbe0_with_vibrations": 4.178}, "cations": {"Sr": {"anions_around": 6.25, "median_bond_angstrom": 2.59}, "Zr": {"anions_around": 5.812, "median_bond_angstrom": 2.141}}, "largest_force_left_ev_angstrom": 0.082, "structure_from_learned_potential": {"lattice_angstrom": [[11.455, 0.0, 0.0], [0.0, 11.455, 0.0], [0.0, 0.0, 11.455]], "sites_fractional": [["O", 0.6485, 0.7313, 0.1802], ["Zr", 0.9392, 0.6688, 0.6012], ["Zr", 0.5939, 0.1978, 0.2256], ["Zr", 0.6263, 0.9095, 0.1743], ["O", 0.327, 0.5505, 0.232], ["O", 0.9645, 0.9755, 0.0159], ["O", 0.4787, 0.093, 0.8514], ["Zr", 0.853, 0.0542, 0.3162], ["Sr", 0.6993, 0.7354, 0.849], ["Zr", 0.6287, 0.4532, 0.3528], ["O", 0.9338, 0.4122, 0.8134], ["N", 0.2164, 0.015, 0.1003], ["Zr", 0.3557, 0.1276, 0.6835], ["Zr", 0.2424, 0.6752, 0.9633], ["O", 0.2076, 0.5167, 0.79], ["O", 0.0964, 0.7643, 0.9011], ["O", 0.5146, 0.3115, 0.3666], ["O", 0.4731, 0.539, 0.4111], ["Zr", 0.6949, 0.4787, 0.0684], ["O", 0.697, 0.9084, 0.0099], ["Zr", 0.5705, 0.232, 0.917], ["Sr", 0.0918, 0.3623, 0.6825], ["O", 0.5865, 0.819, 0.5282], ["O", 0.7147, 0.3448, 0.2334], ["N", 0.5329, 0.0614, 0.6146], ["Zr", 0.9246, 0.0347, 0.6467], ["O", 0.9352, 0.2032, 0.6964], ["Zr", 0.049, 0.8891, 0.1361], ["O", 0.9367, 0.2067, 0.3184], ["Zr", 0.5847, 0.4191, 0.6829], ["N", 0.4272, 0.5138, 0.6358], ["O", 0.1742, 0.7541, 0.1317], ["Zr", 0.7384, 0.9005, 0.5067], ["N", 0.4576, 0.0116, 0.1816], ["O", 0.1236, 0.5415, 0.0465], ["N", 0.5039, 0.2386, 0.0771], ["N", 0.7767, 0.9379, 0.6859], ["Zr", 0.3915, 0.8865, 0.8619], ["O", 0.0885, 0.3176, 0.4758], ["O", 0.4669, 0.2876, 0.6009], ["N", 0.9255, 0.7556, 0.1702], ["Zr", 0.2976, 0.6709, 0.3651], ["Zr", 0.6266, 0.0092, 0.7528], ["O", 0.5454, 0.8592, 0.7893], ["Zr", 0.8093, 0.0464, 0.0114], ["O", 0.4931, 0.3702, 0.8367], ["Sr", 0.146, 0.1432, 0.3747], ["O", 0.6064, 0.5979, 0.9847], ["O", 0.2803, 0.2634, 0.2308], ["Sr", 0.9706, 0.5882, 0.9053], ["O", 0.256, 0.2958, 1.0], ["N", 0.2373, 0.518, 0.4898], ["Zr", 0.2469, 0.4272, 0.1374], ["N", 0.386, 0.7859, 0.0219], ["O", 0.0582, 0.985, 0.5389], ["N", 0.0116, 0.9617, 0.2961], ["O", 0.9177, 0.2, 0.9718], ["N", 0.1111, 0.7347, 0.6106], ["N", 0.7927, 0.0856, 0.4895], ["Zr", 0.3833, 0.4122, 0.4933], ["N", 0.7362, 0.896, 0.3185], ["N", 0.8855, 0.7858, 0.4712], ["O", 0.2633, 0.2632, 0.7607], ["O", 0.1155, 0.6633, 0.3484], ["O", 0.6827, 0.6143, 0.4138], ["Zr", 0.3254, 0.8827, 0.1679], ["Zr", 0.0282, 0.6161, 0.1893], ["Zr", 0.0654, 0.8496, 0.4287], ["Zr", 0.2737, 0.6276, 0.651], ["N", 0.7362, 0.091, 0.1683], ["O", 0.5715, 0.094, 0.3709], ["Sr", 0.921, 0.324, 0.1545], ["Zr", 0.0758, 0.4796, 0.4153], ["O", 0.097, 0.4323, 0.2397], ["Sr", 0.1146, 0.1107, 0.9121], ["O", 0.2992, 0.1075, 0.5259], ["Zr", 0.5483, 0.6513, 0.539], ["O", 0.2422, 0.8553, 0.352], ["O", 0.373, 0.7238, 0.523], ["Sr", 0.4233, 0.9436, 0.4526], ["Zr", 0.8382, 0.2782, 0.8332], ["O", 0.6459, 0.585, 0.6734], ["Zr", 0.473, 0.6374, 0.1182], ["N", 0.3531, 0.527, 0.0041], ["O", 0.8772, 0.6881, 0.7537], ["O", 0.0154, 0.9769, 0.7818], ["O", 0.5678, 0.5059, 0.1922], ["O", 0.7145, 0.3438, 0.9598], ["O", 0.4264, 0.7513, 0.26], ["Zr", 0.3225, 0.405, 0.87], ["O", 0.9148, 0.5585, 0.3191], ["O", 0.9666, 0.5007, 0.5575], ["O", 0.7144, 0.1181, 0.8785], ["Zr", 0.339, 0.1523, 0.113], ["Zr", 0.1393, 0.8529, 0.7537], ["Sr", 0.8733, 0.2978, 0.5012], ["N", 0.2688, 0.9879, 0.7746], ["N", 0.3023, 0.7462, 0.7922], ["O", 0.8599, 0.5236, 0.0812], ["Zr", 0.7961, 0.7216, 0.2971], ["O", 0.6718, 0.3758, 0.5165], ["O", 0.686, 0.2794, 0.7292], ["Zr", 0.5996, 0.1872, 0.5119]]}, "structure_after_r2scan": {"lattice_angstrom": [[11.671, -0.062, 0.594], [-0.062, 11.25, -0.178], [0.594, -0.178, 11.529]], "sites_fractional": [["O", 0.7343, 0.6885, 0.1878], ["Zr", 0.9369, 0.6807, 0.6196], ["Zr", 0.5327, 0.1486, 0.2269], ["Zr", 0.6495, 0.8383, 0.1849], ["O", 0.3339, 0.5481, 0.2195], ["O", 0.9188, 0.9893, 0.1159], ["O", 0.4562, 0.1435, 0.8639], ["Zr", 0.8232, 0.0513, 0.2925], ["Sr", 0.6759, 0.7452, 0.8322], ["Zr", 0.617, 0.4437, 0.3381], ["O", 0.9724, 0.3768, 0.8347], ["N", 0.2462, 0.9946, 0.0069], ["Zr", 0.3606, 0.144, 0.6855], ["Zr", 0.2432, 0.6693, 0.96], ["O", 0.2006, 0.5279, 0.8042], ["O", 0.0807, 0.7847, 0.9349], ["O", 0.5097, 0.2897, 0.3635], ["O", 0.458, 0.5212, 0.4161], ["Zr", 0.7263, 0.5216, 0.0918], ["O", 0.7124, 0.8799, 0.0179], ["Zr", 0.5794, 0.2759, 0.9418], ["Sr", 0.0977, 0.3475, 0.6593], ["O", 0.5712, 0.811, 0.5496], ["O", 0.749, 0.3982, 0.2244], ["N", 0.5262, 0.0591, 0.6219], ["Zr", 0.9303, 0.0165, 0.6375], ["O", 0.9315, 0.1911, 0.6789], ["Zr", 0.063, 0.8857, 0.1085], ["O", 0.9355, 0.1828, 0.2981], ["Zr", 0.5948, 0.4134, 0.6786], ["N", 0.4117, 0.5014, 0.6548], ["O", 0.174, 0.7363, 0.1255], ["Zr", 0.7115, 0.9138, 0.518], ["N", 0.4164, 0.0327, 0.1692], ["O", 0.1306, 0.5276, 0.0419], ["N", 0.4913, 0.2573, 0.0922], ["N", 0.762, 0.967, 0.6876], ["Zr", 0.3657, 0.9069, 0.8768], ["O", 0.0586, 0.3161, 0.4614], ["O", 0.4819, 0.2863, 0.6188], ["N", 0.9743, 0.7831, 0.246], ["Zr", 0.3066, 0.6326, 0.3771], ["Zr", 0.6127, 0.044, 0.7657], ["O", 0.5369, 0.9021, 0.8296], ["Zr", 0.7892, 0.0402, 0.0215], ["O", 0.5086, 0.3929, 0.8419], ["Sr", 0.1462, 0.1542, 0.3553], ["O", 0.6222, 0.6151, 0.9914], ["O", 0.2495, 0.2496, 0.1872], ["Sr", 0.9896, 0.5772, 0.893], ["O", 0.2628, 0.303, 0.9748], ["N", 0.2302, 0.4996, 0.5018], ["Zr", 0.2489, 0.4206, 0.1204], ["N", 0.3812, 0.7756, 0.0123], ["O", 0.0422, 0.9827, 0.4877], ["N", 0.1483, 0.9527, 0.2408], ["O", 0.9106, 0.1728, 0.9615], ["N", 0.107, 0.7331, 0.6422], ["N", 0.7511, 0.097, 0.4647], ["Zr", 0.375, 0.3818, 0.5121], ["N", 0.7337, 0.8809, 0.3302], ["N", 0.8588, 0.7918, 0.5066], ["O", 0.2543, 0.2749, 0.7585], ["O", 0.1317, 0.6514, 0.3575], ["O", 0.6695, 0.6039, 0.4133], ["Zr", 0.3219, 0.8794, 0.1679], ["Zr", 0.0396, 0.6084, 0.1896], ["Zr", 0.0926, 0.8438, 0.3704], ["Zr", 0.2634, 0.6265, 0.6613], ["N", 0.7036, 0.0893, 0.1765], ["O", 0.5231, 0.0567, 0.3817], ["Sr", 0.9326, 0.3203, 0.1447], ["Zr", 0.0671, 0.4829, 0.4218], ["O", 0.0996, 0.4383, 0.2402], ["Sr", 0.1187, 0.1421, 0.8839], ["O", 0.3008, 0.2077, 0.5291], ["Zr", 0.5377, 0.6382, 0.5432], ["O", 0.2816, 0.8172, 0.3499], ["O", 0.3699, 0.7087, 0.5287], ["Sr", 0.4003, 0.9187, 0.4966], ["Zr", 0.8436, 0.2708, 0.8373], ["O", 0.6335, 0.5884, 0.6705], ["Zr", 0.4671, 0.6225, 0.0872], ["N", 0.3554, 0.5271, 0.9869], ["O", 0.8676, 0.6826, 0.7762], ["O", 0.0086, 0.9805, 0.7747], ["O", 0.5674, 0.5145, 0.1878], ["O", 0.7338, 0.3739, 0.9683], ["O", 0.4852, 0.7721, 0.2106], ["Zr", 0.3338, 0.4168, 0.8396], ["O", 0.9255, 0.56, 0.3411], ["O", 0.9611, 0.5081, 0.5757], ["O", 0.6951, 0.1337, 0.9037], ["Zr", 0.3399, 0.1516, 0.0585], ["Zr", 0.1358, 0.855, 0.7719], ["Sr", 0.8551, 0.2912, 0.5032], ["N", 0.2679, 0.9961, 0.7405], ["N", 0.2895, 0.757, 0.7961], ["O", 0.9037, 0.5468, 0.0915], ["Zr", 0.821, 0.7112, 0.3454], ["O", 0.6612, 0.3691, 0.501], ["O", 0.7088, 0.2966, 0.732], ["Zr", 0.5871, 0.1733, 0.4925]]}, "run_times": ["r²SCAN and HSE06 on the channel's crystal in our DFT code (4 atoms): 11 s on 16 vCPUs (Intel Xeon).", "melt, quench and vibrations of the glass with PET-MAD, 6 runs (103 atoms): 881 to 2,133 s each on 4 vCPUs (AMD EPYC, Intel Xeon).", "r²SCAN relaxation of the glass in our DFT code, 6 runs (103 atoms): 178 to 1,825 s each on 16 vCPUs (AMD EPYC).", "levels of the glass in our DFT code, once with HSE06 and twice with dielectric-dependent PBE0, 6 runs (103 atoms): 225 to 472 s each on 16 vCPUs (AMD EPYC, Intel Xeon).", "melt and quench of the insulator on the channel with PET-MAD, 10 runs (284 atoms): 1,249 to 4,501 s each on 16 vCPUs (AMD EPYC).", "r²SCAN relaxation of the stack in our DFT code, 10 runs (374 atoms): 366 to 1,311 s each on 16 vCPUs (AMD EPYC, Intel Xeon)."]}